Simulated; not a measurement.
{"formula": "TiRhAu2", "space_group": "P4/nmm", "property": "orbital make-up of the electronic states", "method": {"name": "r²SCAN, with Löwdin's projections of the states", "program": "our DFT code", "known_error": "In our tests on 61 crystals, our DFT code and VASP agreed within 0.05 eV on a centre and 1 point on a share nine times in ten, but another choice of orbitals often changes a share by 10 to 60% of itself, and typically moves a centre by 0.1 eV, or by 0.3 for an early metal's d and 0.7 for a metal's p."}, "notes": ["Our DFT code projects the states on free atoms' orbitals, made orthogonal by Löwdin's method, and our own script averages over energy, so counts and shares are approximate.", "A shell's centre is the mean energy of the middle 80% of its filled states, over all its element's atoms, and its marks are the means around their 10% and 90% points. Its count includes its share of the bonds, so a formally empty shell has one too.", "Energies are from the Fermi level, and states are counted down to −12 eV, or −17 for Ti 3d. A shell may have gaps between its marks, so its centre is a mean and needn't be a level. Weight in a distant band can pull a mark far out, and the centre too.", "Densities of states are of both spins, and are converged to about 5%, except beside narrow peaks and in dips. Those at the Fermi level are averaged over about 0.1 eV, so beside a steep edge they take in its tail.", "The rest of the states lies in shells that aren't named, such as most elements' outer s, or in no orbital, as between the atoms. Most metals' empty p shells aren't projected on, so their neighbours' counts and shares take in part of that weight.", "These states are calculated without spin–orbit coupling, which would split Au 5d."], "structure": {"origin_choice": 2, "cell": {"a": 4.027, "c": 7.879}, "sites": [["Ti", "2c", 0.25, 0.25, 0.2134], ["Rh", "2a", 0.75, 0.25, 0], ["Au", "2b", 0.75, 0.25, 0.5], ["Au", "2c", 0.25, 0.25, 0.7571]], "relaxed_in": "r²SCAN", "starting_structure": "a calculated one from the Alexandria database"}, "values": {"filled_shells": {"Ti 3d": {"electrons_per_atom": 2.8, "centre_eV": -2.36, "lower_mark_eV": -5.8, "upper_mark_eV": -0.3}, "Rh 4d": {"electrons_per_atom": 8.3, "centre_eV": -2.79, "lower_mark_eV": -5.3, "upper_mark_eV": -1.2}, "Au 5d": {"electrons_per_atom": 9.6, "centre_eV": -4.93, "lower_mark_eV": -6.6, "upper_mark_eV": -2.7}}, "states_at_the_fermi_level_per_eV_per_atom": 0.62, "mean_states_per_eV_per_atom_in_ranges_from_the_fermi_level": {"−1.5 to 0 eV": 0.66, "−0.3 to 0 eV": 0.57, "0 to 0.3 eV": 0.54, "0 to 1.5 eV": 0.9}, "shares_at_the_fermi_level_percent": {"Ti 3d": 51, "Rh 4d": 14, "Au 5d": 10, "the rest": 25}, "states_at_the_fermi_level_per_eV_per_atom_of_its_element": {"Ti 3d": 1.27, "Rh 4d": 0.35, "Au 5d": 0.12}}, "ground_state": {"method": "r²SCAN", "program": "our DFT code", "energy_above_hull_meV_per_atom": 0, "magnetic_order": "none"}, "notes_on_the_results": {"notes": ["Within 1.5 eV of the Fermi level the density of states, per eV and atom and averaged over about 0.1 eV, is highest (2.04) at +1.45 eV. Within 1.5 eV of the Fermi level it is lowest (0.28) at −0.75 eV."]}, "run_times": {"this_property": ["Our DFT code, r²SCAN single point with density of states (8 atoms, 405 k-points, 2,304-point k-mesh for the density of states): 15 s on 16 vCPUs (AMD EPYC)."]}}